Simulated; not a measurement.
{"formula": "GeSi2S6", "space_group": "C2/c", "property": "elastic stiffness", "method": {"name": "r²SCAN, from the stresses under strains of about 1% with the atoms relaxed, at 0 K", "program": "dft", "known_error": "In our tests of r²SCAN on semiconductors and insulators without moments, the bulk modulus was typically 6% from the measured one (167 crystals), and the shear modulus 4%, mostly too high (57)."}, "notes": ["The constants are the independent ones, in Voigt's notation, with x along a and y in the plane of a and b.", "The first three moduli are a polycrystal's, as Hill's means of Reuss's and Voigt's bounds, and they give the sound speeds and the Debye temperature. The hydrostatic bulk modulus is a single crystal's, in the limit of zero pressure. The minimum conductivity is Cahill's estimate of what vibrations alone would carry in the same solid fully disordered, at high temperature, and isn't the crystal's.", "An elastically stable crystal can still have unstable vibrations.", "The remaining notes are on the crystal's structure and ground state.", "The gap in r²SCAN is typically 20 to 30% too narrow, by our tests."], "structure": {"cell": {"a": 12.438, "b": 12.749, "c": 5.824, "beta": 116.71}, "sites": [["Ge", "4e", 0, 0.2118, 0.25], ["Si", "8f", 0.2203, 0.4191, 0.3531], ["S", "8f", 0.0993, 0.1031, 0.5835], ["S", "8f", 0.1194, 0.2913, 0.1137], ["S", "8f", 0.1698, 0.4324, 0.6561]], "relaxed_in": "r²SCAN", "starting_structure": "a calculated one from the Alexandria database"}, "values": {"bulk_modulus_GPa": 28.4, "shear_modulus_GPa": 20.3, "young_modulus_GPa": 49.2, "poisson_ratio": 0.21, "elastically_stable": true, "elastic_constants_GPa": {"C11": 54.4, "C12": 26.0, "C13": 16.8, "C22": 45.8, "C23": 15.1, "C33": 45.2, "C44": 19.7, "C55": 24.2, "C66": 40.4, "C15": 10.4, "C25": 7.5, "C35": -3.2, "C46": 6.2}, "density_g_per_cm3": 2.59, "hydrostatic_bulk_modulus_GPa": 27.7, "bulk_modulus_bounds_GPa": [27.7, 29.0], "shear_modulus_bounds_GPa": [18.0, 22.7], "universal_anisotropy_index": 1.4, "bulk_over_shear_modulus": 1.4, "young_moduli_along_x_y_z_GPa": [35.6, 31.5, 36.3], "linear_compressibilities_along_x_y_z_per_TPa": [8.94, 13.1, 14.0], "longitudinal_sound_speed_km_per_s": 4.63, "transverse_sound_speed_km_per_s": 2.8, "mean_sound_speed_km_per_s": 3.1, "debye_temperature_K": 325, "minimum_lattice_thermal_conductivity_W_per_m_K": 0.71}, "ground_state": {"method": "r²SCAN", "program": "dft", "energy_above_hull_meV_per_atom": 64, "magnetic_order": "none"}, "run_times": {"this_property": ["r²SCAN relaxation in a fixed cell for the elastic constants, 9 runs (18 atoms, 45 k-points): from 8 s (2 steps) to 31 s (7 steps) on 16 vCPUs (AMD EPYC), summing to 2.8 min."]}}